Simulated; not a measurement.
{"film": "amorphous Ga–Zn oxide (Ga:Zn = 1:1)", "defect": "one H in an oxygen vacancy", "series": "Single H atoms in oxygen vacancies in amorphous Ga–Zn oxide (Ga:Zn = 1:1), from site to site", "method": "Plane-wave PAW DFT in our DFT code, at the one k-point (¼, ¼, ¼) and at the film's own fixed lattice. r²SCAN found the structures, with the middle of a smooth cutoff at 330 eV in the searches and then at 540 eV. HSE06, DD-PBE0 and HISS are single points at those structures, at 510 eV. DD-PBE0 has 1/ε∞ = 0.306 of exact exchange, by the film's calculated ε∞, and HISS is a double range-separated hybrid. An even number of electrons was relaxed without spin, and then tested for a lower magnetic state in r²SCAN, but in the hybrids only at saddles with a narrow gap. \"HSE06, relaxed\" is no single point, but has each structure converged again in HSE06. At each charge DFT relaxed starting structures about the site, and for a full shell that stayed there a learned potential proposed more. The lowest form at the site was taken, which needn't be the lowest in the cell. Where hops were searched, it then settled, step by step, into any lower minimum that it reaches with its electrons kept, either over less than 0.2 eV or, if that minimum is no hop away, by a way no higher than its lowest hop. Values are for the settled form unless they say otherwise. Only forms with the H on metal were searched, and a hydroxyl beside trapped electrons may lie lower. Further electrons count as the defect's if a metal within 4.2 Å of the H has a good share of them, so their trap may be a new bond beside it. Some starts at −1 moved metals or an O by 1 to 3 Å to make room for one, and how fast such a form arises is unknown. The learned potential followed up only the first round of those starts, and only where that gave a new or lower form. A formation energy has the Fermi level at the conduction edge, counts O from ½O₂ and H from ½H₂ at rest, and has Kumagai and Oba's correction for a charge's images. A level (q/q′) is the Fermi level at which those charges tie. Levels are counted from the same method's conduction edge in the perfect cell, with its atoms at rest, so a negative one is in the gap and a positive one in the band. That edge is at Γ, from a 2×2×2 mesh. Electrons that spread over more than a quarter of the atoms are the band's, and give no value. Atoms' shares and charges, lengths and harmonic wavenumbers are r²SCAN's. A free energy adds the ideal gas and three modes for each atom that comes or goes, and no other change in the film's vibrations or edges. To see whether the glass itself had relaxed, each full shell's form was undone, with any missing O put back in the best of up to 25 holes. A form one hop away wasn't, and may include such a gain. It's the end of one of the lowest few hops, and others may end lower. In, Ga and Zn count as bonded to O within 2.65, 2.35 and 2.5 Å, and to H within 2.45, 2.2 and 2.25. A bond to O is broken or made if it passes that by 0.15 Å on both sides. Coordinates are in Å from the O, the vacant site, the H or the middle of two H.", "film's_making": "The film is modelled by 8 cubic, periodic and stoichiometric cells of 162 atoms, with no surface and no hydrogen of their own. A learned potential cooled each from a melt, at 10 K/ps from 1,900 to 700 K, at no pressure. r²SCAN relaxed the cells to zero pressure, though a cube keeps a shear stress of about 1 GPa, and aged them: it put a vacancy (neutral, and +2) or a proton at each O, or a hydride beside each metal atom, relaxed, undid that and relaxed again, and kept any form that was over 0.04 eV lower with no O–O or metal–metal bond. A wider search can still find lower ones. A sputtered or ALD film isn't made so, and its structure may differ.", "known_errors": "At 34 sites r²SCAN's search was repeated with twice the effort and another seed. Of their 60 forms, 49 kept their energy within 0.05 eV. Seven came out lower, by up to 0.4 eV (about 30% of r²SCAN's gap), and four higher, by up to 0.75. Forms in five compositions were relaxed again in cells eight times as large, in r²SCAN at the lower cutoff and with no new search. Some bare vacancies then gave their electrons to the band, and fell by 0.4 to 1.5 eV (30% of r²SCAN's gap or more), so the small cell can hold forms that a film wouldn't. They were all three neutral ones whose filled level lay within 0.3 eV of the conduction edge, three of 13 from there to 0.7, and seven of nine at +1 within 0.6, but none of 13 deeper forms. With electrons kept at the defect, 39 levels moved by 0.05 eV (root mean square; 4% of that gap), and 81 formation energies by 0.06, but 20 others, in which more than five atoms move over 0.5 Å, by 0.18 (15%). At the same structures, 16 r²SCAN levels differed in VASP by 0.04 eV, and 40 formation energies by 0.07 (root mean squares; 3 and 5% of the gap). From each method's conduction edge, 29 levels lay on average 0.57 eV higher in r²SCAN than in the RPA with G₀W₀'s edge, and 0.40 higher in HSE06 (19 and 14% of G₀W₀'s gap). DD-PBE0's and HISS's differed from the RPA's by 2 and 5% of it (root mean squares), though their gaps are 17% wider. Those tests were made before starts that rearrange the film were added at −1. With about twice the starts, that form's energy then stayed within 0.05 eV at 11 of 16 sites, fell at two, by up to 0.7 eV (about half of r²SCAN's gap), and rose at three, by up to 0.5. In cells eight times as large, 20 forms with two electrons trapped beside one H were relaxed again too. Five of the nine whose filled level lay over r²SCAN's conduction edge or within 0.3 eV of it gave them to the band, but none of 11 deeper ones. With their electrons kept, their levels moved by 0.05 eV (root mean square; 3% of r²SCAN's gap). ", "lab_check": "We found no measured thermodynamic level or formation energy of this defect in an amorphous film, so those and their trends with composition are unchecked. In crystalline ZnO, r²SCAN makes H on an O site a shallow donor, as is observed. Five of hydrogen's harmonic wavenumbers in crystalline ZnO and In₂O₃ were 5.3% from measured ones in r²SCAN (root mean square, with the stretches' anharmonicity taken out), which just misses our bar of 5%. This defect's two were 8% low and 5% high. HSE06's gap of amorphous InGaZnO₄ is 21% under measured ones, and DD-PBE0's and HISS's are 8 to 9% over.", "cell": {"atoms": "Ga36 Zn36 O90", "side_Å": 12.65, "film's_density_g/cm³": 5.17}, "site": "cell 8, site 98 (GaZn3), an O that was chosen at random, apart from its cell's others", "that_O_in_the_perfect_film": {"its_metals_(and_how_many_O_each_has)": "Ga at 1.91 Å (5 O), Zn at 1.98 Å (4 O), Zn at 2.00 Å (5 O), Zn at 2.02 Å (4 O)", "Bader_charge_e": -1.3, "electron's_potential_energy_over_the_mean_at_O_eV": 0.37, "atoms_within_3.5_Å_xyz": "O 0.00 0.00 0.00; Ga -0.86 -1.00 -1.39; Zn 1.97 0.08 -0.09; Zn -1.18 1.61 0.06; Zn 0.24 -0.14 2.00; O -1.40 0.99 2.08; O 0.08 -2.56 -0.86; O -1.92 0.72 -1.83; O 1.97 0.90 1.78; O 0.24 3.09 0.40; O 2.66 -1.70 0.54; O -2.62 -1.60 -0.91; O 0.42 1.96 -2.50; O 2.60 0.09 -1.89; O -0.16 -1.03 -3.16; Ga 1.85 -2.91 -0.57"}, "cell's_gap_eV": {"r²SCAN": 1.34, "HSE06": 2.56, "DD-PBE0": 3.82, "HISS": 3.46, "HSE06, relaxed": 2.6}, "calculated_static_permittivity_in_the_correction": 10.8, "charges": [{"charge": "+1", "starting_structures": "26", "hydrogen_is": "H on metal", "hydrogen": [{"nearest_O_Å": 2.529, "its_metals": "Zn at 1.73 Å (3 O), Zn at 1.78 Å (4 O), Ga at 2.09 Å (4 O)", "Bader_charge_e": -0.47}], "from_the_chosen_site_Å": 0.37, "film's_change": {"furthest_move": "Zn by 1.03 Å", "move_over_0.5_Å": "1 Zn", "bonds_made": "1 Zn–O"}, "atoms_within_3.5_Å_xyz": "H 0.00 0.00 0.00; Zn 1.70 -0.25 0.19; Zn -1.13 1.33 0.33; Ga -1.00 -1.32 -1.26; O 0.04 -2.51 -0.29; O -1.94 0.38 -1.59; O -1.28 0.71 2.30; O 1.91 0.68 1.95; O 0.36 1.68 -2.31; O 0.24 2.83 0.58; O 2.43 -0.22 -1.61; Zn 0.47 0.08 3.11; O -0.23 -1.44 -2.93; O 2.64 -1.92 0.78; O -2.71 -1.92 -0.72; Ga 1.66 2.50 1.71", "H's_wavenumbers_cm⁻¹": [1388, 930, 679], "formation_energy_eV": {"r²SCAN": 3.37, "HSE06": 3.49, "DD-PBE0": 4.05, "HISS": 4.1, "HSE06, relaxed": 3.5}, "of_which_the_images'_correction_in_r²SCAN_eV": 0.14, "to_add_for_a_free_energy_eV": {"for its O, against 0.2 bar of O₂": {"100 °C": -0.4}, "for its H, against 0.05 bar of H₂": {"100 °C": 0.3, "250 °C": 0.42}, "note": "Those two gases can't be in equilibrium together. In H₂, water sets a far lower potential for O, which wasn't calculated."}}, {"charge": "0", "starting_structures": "10, of which 5 gave electrons to the conduction band", "hydrogen_is": "H on metal", "hydrogen": [{"nearest_O_Å": 2.516, "its_metals": "Zn at 1.67 Å (3 O), Zn at 1.68 Å (3 O)", "Bader_charge_e": -0.45}], "trapped_electrons": {"of_the_highest_filled_level": "Zn with 3 O has 22% (and gains 0.29 e), Zn with 4 O has 19% (and gains 0.23 e)", "closest_of_those_metals": "Zn–Zn at 2.78 Å, against 5.24 in the perfect film"}, "from_the_chosen_site_Å": 0.66, "film's_change": {"furthest_move": "Zn by 2.11 Å", "move_over_0.5_Å": "2 Zn and 1 O", "bonds_broken": "2 Zn–O", "bonds_made": "2 Zn–O"}, "trapped_electrons'_Kohn–Sham_level_eV": {"r²SCAN": -0.02, "HSE06": -0.52, "DD-PBE0": -1.57, "HISS": -0.98, "HSE06, relaxed": -0.69}, "formation_energy_eV": {"r²SCAN": 5.2, "HSE06": 5.17, "DD-PBE0": 5.27, "HISS": 5.6, "HSE06, relaxed": 5.15}}, {"charge": "−1", "starting_structures": "62, of which 30 gave electrons to the conduction band, 3 went to another place or bonding and 3 trapped their charge elsewhere in the film", "hydrogen_is": "H on metal", "hydrogen": [{"nearest_O_Å": 2.611, "its_metals": "Zn at 1.58 Å (3 O), Zn at 1.89 Å (4 O)", "Bader_charge_e": -0.43}], "trapped_electrons": {"of_the_highest_filled_level": "Zn with 2 O has 27% (and gains 0.73 e), Zn with 3 O has 15% (and gains 0.33 e)", "closest_of_those_metals": "Zn–Zn at 2.41 Å, against 2.73 in the perfect film"}, "from_the_chosen_site_Å": 2.22, "film's_change": {"furthest_move": "O by 1.08 Å", "move_over_0.5_Å": "3 O and 2 Zn", "bonds_broken": "5 Zn–O", "bonds_made": "1 Ga–O and 2 Zn–O"}, "atoms_within_3.5_Å_xyz": "H 0.00 0.00 0.00; Zn -1.16 0.17 1.07; Zn 0.83 1.59 -0.59; O 1.56 1.60 1.35; O 0.22 0.70 -2.64; O -0.74 -1.66 -2.06; Zn 2.66 -0.06 1.08; Ga 0.96 -1.07 -2.53; O -0.74 2.72 -0.90; O -2.93 -0.24 0.48; Zn -1.67 0.00 -2.57; O -1.32 2.12 1.87; O -1.16 -0.34 3.00; O 2.09 -2.08 -1.50; O -1.83 -2.91 0.63", "H's_wavenumbers_cm⁻¹": [1640, 876, 602], "trapped_electrons'_Kohn–Sham_level_eV": {"r²SCAN": -0.32, "HSE06": -0.91, "DD-PBE0": -1.96, "HISS": -1.36}, "formation_energy_eV": {"r²SCAN": 5.17, "HSE06": 4.76, "DD-PBE0": 4.3, "HISS": 4.7}, "of_which_the_images'_correction_in_r²SCAN_eV": 0.14, "to_add_for_a_free_energy_eV": {"for its O, against 0.2 bar of O₂": {"100 °C": -0.4}, "for its H, against 0.05 bar of H₂": {"100 °C": 0.31}, "note": "Those two gases can't be in equilibrium together. In H₂, water sets a far lower potential for O, which wasn't calculated."}}], "level_(+1/−1)_from_the_conduction_edge_eV": {"r²SCAN": 0.9, "HSE06": 0.63, "DD-PBE0": 0.12, "HISS": 0.3}, "stable_charge_at_the_conduction_edge,_before_any_hop": {"r²SCAN": "+1", "HSE06": "+1", "DD-PBE0": "+1", "HISS": "+1"}, "those_methods_agree_on_it": true, "formation_energy_of_this_site's_vacancy_with_no_H,_before_any_settling_elsewhere,_by_charge_eV": {"+2": {"r²SCAN": 2.52, "HSE06": 2.78, "DD-PBE0": 3.86, "HISS": 3.53, "HSE06, relaxed": 2.8}, "0": {"r²SCAN": 4.28, "HSE06": 4.12, "DD-PBE0": 4.26, "HISS": 4.63, "HSE06, relaxed": 4.11}}, "energy_of_filling_it_from_H₂,_for_each_H,_with_electrons_at_the_conduction_edge_eV": {"from charge 0 to +1": {"r²SCAN": -0.91, "HSE06": -0.63, "DD-PBE0": -0.21, "HISS": -0.53, "HSE06, relaxed": -0.61}, "from charge +2 to +1": {"r²SCAN": 0.86, "HSE06": 0.71, "DD-PBE0": 0.2, "HISS": 0.57, "HSE06, relaxed": 0.7}}, "notes": ["At charge 0, in r²SCAN and HSE06, the highest filled level lies over the conduction edge or within 0.6 eV of it, so in a larger cell the band may take its electrons.", "At charge −1, relaxing in HSE06 led to another structure, with a move of 0.6 Å, so that has no value.", "At charge −1, a start whose charge was trapped further off, and so doesn't count as this defect's, lay 0.5 eV lower in the search.", "At charge −1, a start in which the vacancy or its H went to another place or bonding lay 0.6 eV lower in the search."], "note_on_the_runs": "A run of rough relaxations has up to four, with the time of all and the steps of the longest.", "run_times": ["rough r²SCAN relaxations of a search, in our DFT code, 45 runs (162 atoms): 56 to 1,984 s each on 4 vCPUs (AMD EPYC, Intel Xeon).", "relaxations with a learned potential, and not DFT, 2 runs (162 atoms): 4 s each on one shared H100.", "r²SCAN relaxation and single point, in our DFT code, 4 runs (162 atoms): 194 to 727 s each on 8 vCPUs (AMD EPYC, Intel Xeon).", "single points in HSE06, DD-PBE0, HISS, with the search for lower states, in our DFT code, 4 runs (162 atoms): 38 to 144 s each on one H100.", "HSE06 relaxation and single point, in our DFT code, 4 runs (162 atoms): 25 to 59 s each on one H100.", "r²SCAN force constants by finite differences, in our DFT code, 3 runs (162 atoms): 182 to 333 s each on 8 vCPUs (AMD EPYC, Intel Xeon).", "the molecule O₂ in each method, in our DFT code (2 atoms): 79 s on one H200.", "the molecule H₂ in each method, in our DFT code (2 atoms): 50 s on one H200.", "single points in r²SCAN, HSE06, DD-PBE0, HISS, with the search for lower states, in our DFT code (162 atoms): 129 s on one H100.", "single points in HSE06, with the search for lower states, in our DFT code (162 atoms): 43 s on one H100."]}